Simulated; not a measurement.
{"formula": "ScNbCo2Bi2", "space_group": "Pmn2_1", "property": "band gap", "method": {"name": "HSE06, without phonons or spin–orbit coupling, but for the values that name the coupling", "program": "dft", "known_error": "In our tests on eight compounds of Cr, Fe, Co or Ni without moments, HSE06's gap was always wider than the measured one, by 0.5 to 2.3 eV, about as much as it lay above plain r²SCAN's."}, "notes": ["The change that spin–orbit coupling makes to the gap is from HSE06 made self-consistent with it.", "Coordinates of k are in the reciprocal axes of the conventional cell.", "The remaining notes are on the crystal's structure and ground state.", "r²SCAN puts the magnetic metals Cr, Fe and Co too low in energy beside many of their compounds, so one that has been made can seem unstable, most of all where that element is among its competing phases."], "values": {"band_gap_eV": 1.04, "gap_type": "indirect", "valence_top_at": "Γ", "conduction_bottom_at": "zone-boundary point k = (0.5, 0, 0)", "least_direct_gap_eV": 1.08, "least_direct_gap_at": "Γ", "band_gap_with_spin_orbit_eV": 1.01, "least_direct_gap_with_spin_orbit_eV": 1.06}, "structure": {"cell": {"a": 4.323, "b": 8.624, "c": 6.109}, "sites": [["Sc", "2a", 0, 0.1251, 0], ["Nb", "2a", 0, 0.6251, 0.0271], ["Co", "2a", 0, 0.3864, 0.2817], ["Co", "2a", 0, 0.8574, 0.2451], ["Bi", "2a", 0, 0.1213, 0.5], ["Bi", "2a", 0, 0.6283, 0.5297]], "relaxed_in": "r²SCAN", "starting_structure": "a calculated one from the Open Quantum Materials Database"}, "ground_state": {"method": "r²SCAN", "program": "dft", "energy_above_hull_meV_per_atom": 57, "band_gap_eV": 0.86, "band_gap_with_spin_orbit_eV": 0.86, "magnetic_order": "none"}, "run_times": {"this_property": ["HSE06 single point with band energies (12 atoms, 108 k-points, bands at 8 k-points): 88 s on 16 vCPUs (AMD EPYC).", "HSE06 single point (12 atoms, 16 k-points): 33 s on 16 vCPUs (AMD EPYC).", "HSE06+SOC single point (12 atoms, 16 k-points): 2.3 min on 16 vCPUs (AMD EPYC).", "Together these used 69 vCPU-minutes."]}}